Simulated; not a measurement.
{"formula": "Ag2GaAlSe4", "space_group": "I-4", "property": "point defect", "of": {"defect": "Ni on Ga's site"}, "method": {"name": "HSE06 supercell at one k-point, with the atoms held where r²SCAN+rVV10 left them after a search in PBEsol, and corrected for its size", "program": "VASP 6.6.1, with our DFT code for the band gap and the permittivities, and pydefect 0.10.1 for the correction", "known_error": "Twelve levels of V to Ni in five semiconductors, none an oxide or halide, lay 0.2 eV too near the valence band on average and up to 0.75."}, "notes": ["Charges from +3 to −3 were calculated, in a supercell of 48 atoms whose images lie 10.9 Å apart. There, at one mean-value k-point, away from Γ, VASP relaxed 34 defect structures with PBEsol, and then, with r²SCAN+rVV10, the best at each charge that the defect held. A relaxation stops, often at its first step in the second functional, once it is predicted to gain under 4 meV more in the first or 8 meV in the second, and that gain is counted. One that runs out of steps may have up to 50 meV left. The size correction (after Kumagai and Oba) uses a static permittivity of 9.2 to 9.4 by axis.", "VASP then ran HSE06 on four of the defect's structures and on the perfect cell, with the atoms held. Those are the states that were stable in r²SCAN or might become so, with any other spin that lay lowest in PBEsol but that neither of the two could hold, and the hybrid hasn't tested any other charge. The valence-band top is the perfect cell's highest level, moved by r²SCAN's step from its k-point to the true top, and the gap of 1.9 eV is HSE06's by our DFT code.", "Where Ni has a partly filled d or f shell, its levels are less sure, since its structures and spins come from semilocal functionals, and a hybrid too can misplace such a shell.", "Only the nearest neighbours are listed, so longer bonds may be left out.", "The remaining notes are on the crystal's structure and ground state.", "r²SCAN+rVV10 puts Cu's and Ag's filled d levels too high, so such a compound's gap is typically 0.6 to 1.1 eV too narrow, and can close."], "values": {"host_band_gap_eV": 1.88, "stable_charges": [0, -1], "transition_levels": [{"charges": "0/-1", "above_valence_band_eV": 0.36, "below_conduction_band_eV": 1.53}]}, "structure": {"cell": {"a": 5.985, "c": 10.886}, "sites": [["Ag", "2a", 0, 0, 0], ["Ag", "2c", 0, 0.5, 0.25], ["Ga", "2b", 0, 0, 0.5], ["Al", "2d", 0, 0.5, 0.75], ["Se", "8g", 0.2163, 0.2509, 0.6259]], "relaxed_in": "r²SCAN+rVV10", "starting_structure": "a calculated one from the Open Quantum Materials Database"}, "ground_state": {"method": "r²SCAN+rVV10", "program": "our DFT code", "energy_above_hull_meV_per_atom": 1, "magnetic_order": "none"}, "notes_on_the_results": {"notes": ["As the Fermi level rises through the gap, the defect's charge goes from 0 to −1. (0/−1) lies 0.36 eV above the valence-band top and 1.53 eV below the conduction-band bottom. No positive state was found to be stable in the gap (though the crossing (+1/0) lies only 0.16 eV inside the valence band).", "Counting from the valence-band top, the study from r²SCAN+rVV10's energies, in the same gap, has (0/−1) at 0.82 eV.", "At a charge of −1, with two unpaired electrons and 85% of the atoms' spin on one Ni, it has 4 Se at 2.36 to 2.39 Å, where Ga had 4 Se at 2.41 Å. At a charge of 0, with three unpaired electrons and 61% of the atoms' spin on one Ni, it has 4 Se at 2.34 Å, where Ga had 4 Se at 2.41 Å."]}, "run_times": {"this_property": ["Our DFT code, r²SCAN single point, 2 runs (8 atoms): 8 s (4×4×4 k-mesh) and 15 s (200 k-points) on 4 vCPUs (AMD EPYC).", "Our DFT code, r²SCAN single point with band energies, 3 runs (8 atoms): from 9 s (4×4×4 k-mesh, bands at 3 k-points) to 21 s (4×4×4 k-mesh, bands at 62 k-points) on 4 vCPUs (AMD EPYC), summing to 40 s.", "Our DFT code, HSE06 single point with band energies (8 atoms, 75 k-points, bands at 2 k-points): 57 s on 16 vCPUs (AMD EPYC).", "Our DFT code, r²SCAN DFPT Γ-point phonons, permittivity and Born charges with their ground state (8 atoms, 128 k-points, further k-points of its own for the field's response): 78 s on 16 vCPUs (AMD EPYC).", "pydefect, finite-size charge corrections, 40 runs: 2 to 3 s each on 4 vCPUs, summing to 84 s.", "Its runs, timed or not, include those on the perfect crystal, and the semilocal search for the defect's structures."]}}